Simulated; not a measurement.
{"property": "core-level binding energies and their shifts (XPS)", "surface": "bare Si(111), with adatoms and rest atoms (2×2)", "species": "BCl3 (boron trichloride), after a reaction on the surface. It is split into BCl2 (bonded to the surface's Si) and Cl (bonded to the surface's Si). Within the adsorbate 1 B–Cl bond opened. Within the slab 2 Si–Si bonds opened and 1 Si–Si bond formed.", "structure_from": "r²SCAN+rVV10 in our DFT code relaxed it, after a search with a learned potential. That search was for the whole adsorbate and met this product on the way, so other products may lie lower, and the barrier to it wasn't calculated. In that functional it lies at -1.94 eV from the clean slab and the free adsorbate.", "series": ["Core levels of the products of the adsorption of BCl3 on Si(111), changing how the surface is ended"], "slab": "The slab was cut from the bulk crystal, with 3 bilayers, adatoms on T4 sites and an H-capped back. The lowest bilayer and its H are held. Here its cell has 75 Si, 12 H, B and 3 Cl in all, on 1.54 nm², which makes 0.65 of the added species per nm². The (2×2) pattern is a model of the real face's larger 7×7 reconstruction.", "definition": "A binding energy is the energy that takes one electron out of that atom's core shell, with the other electrons relaxed and the nuclei held, as in the main line of an X-ray photoelectron spectrum (XPS). It counts from the clean face's vacuum level, with the substrate's own lines held where they are on the clean face, as spectra are aligned in practice. A measured spectrum counts from the sample's Fermi level, and so lies several eV lower, so it's the distances between the lines here, the substrate's included, that compare with one. A shift is this line less the other, so that a positive one is a higher binding energy. Its initial-state part is the change in the depth of the shell's Kohn–Sham level without a hole, and its final-state part is the rest, which is negative where the hole is better screened. Satellites, multiplets and vibrations are left out.", "method": "Plane-wave PAW DFT in VASP 6.6.1, in r²SCAN, HSE06 and PBEsol, all on that one structure, with a cutoff of 450 eV, real-space projectors, Gaussian smearing of 0.05 eV, a shifted 2×2 mesh, and the Coulomb kernel cut off across the vacuum. The PAW files are Si_GW, H, B and Cl_GW. Each energy is the difference of two self-consistent total energies, with and without the hole (ΔSCF). The hole is spherical and has no spin, and the rest of the core is frozen. The runs have no spin. The electron leaves the slab. Our own classical correction turns the thin slab, with a hole in every cell, into a thick solid with one hole. It treats the hole as a charge in a layered dielectric (after Komsa and Pasquarello, Phys. Rev. Lett. 110, 095505, 2013), whose permittivity is the slab's own answer to a field in r²SCAN. With a hole the bands' fillings are held, with few or no empty bands, so VASP's warnings of too few bands and of their order are expected. The energy is minimised until a step gains under 3 meV, or for at most 16 steps (twice, if those still gain over 30), in PBEsol from the ground state's orbitals, and then in each other functional from the last one's. That aims at the state which grows out of the ground state, though where the hole pulls an empty level down, electrons can drift into it. HSE06 took one point of that mesh, plus r²SCAN's change from there to the whole mesh. Charges are Bader's, from critic2, and count the hole's own. They're only a rough guide to a shift, since a hole makes its atom's basin swell, and the border between two atoms of one element moves easily. So a species' gain of Bader electrons overstates what the hole draws from the slab, most of all where its atom is bonded to the surface. A bond here is a distance within about 0.4 Å of the sum of two covalent radii.", "scale": "The calculation gives only differences, so each functional is made to match one measured line of each element, which no shift depends on: B 1s at 199.98 eV in BCl3 gas (as given by Beach, 1985); Cl 2p3/2 at 207.39 eV in HCl gas (as given by Beach, 1985); Si 2p3/2 at 107.1 eV in SiH4 gas (our estimate from the 107.3 eV that Ozaki et al., 2016 give for Si 2p, which we take for the doublet's centre).", "known_errors": "Our lab check was on bare and ended faces of Si, Ge, diamond and SiC, small organic molecules on Si and Ge, and bare III–V faces. r²SCAN missed 31 measured shifts between two lines of one element in one sample by 0.12 eV on average, or 25% of their mean size (HSE06 by 0.12 eV and PBEsol by 0.14 eV), and by 0.6 at most, and had the right sign in 24 of the 25 of 0.2 eV or more. It missed 6 distances between lines of unlike elements by 0.17 eV on average, or 0.06% (HSE06 by 0.16 eV and PBEsol by 0.24 eV), and by 0.3 at most. In a change of those from one species or surface to another it missed by 0.23 eV, or 25% of the changes' mean size. That met our own marks. It had no case like this one, with such a species on this sort of substrate, so these values' errors may be larger. On the molecules by which we chose the PAW files, r²SCAN's shifts differed on average from those of all-electron PySCF, whose whole core relaxes, by 0.10 eV for B (3%; 5 molecules; 0.12 eV in the final-state part alone), 0.09 eV for Cl (3%; 7 molecules; 0.03 eV in the final-state part alone) and 0.18 eV for Si (7%; 6 molecules; 0.11 eV in the final-state part alone). In tests on a few insulators and semiconductors, a line moved by 0.03 eV on average and 0.16 at most with the holes twice as far apart, at the same coverage (21 holes, in PBEsol); by 0.03 eV on average and 0.10 at most with a thicker slab (9 holes, in PBEsol); by 0.01 eV on average and 0.08 at most with a finer k-mesh (15 holes, in PBEsol); by 0.03 eV on average and 0.13 at most with a cutoff of 600 eV and exact projectors (9 holes, in r²SCAN). No shift of a surface species from a free molecule was checked against measurements, and such a one also has the error of the face's vacuum level. The lines are for this coverage, and include the field of the species in the other cells. In three PBEsol tests outside metals, a quarter of the coverage moved a line by 0.14 to 0.37 eV, or 14 to 27% of the species' change to the vacuum level. A line also depends on its structure: bonds 0.02 Å shorter moved one molecule's Hf 4f by 0.22 eV.", "substrate": {"about": "Its own lines are of a hole on one atom near the clean slab's middle, which is only 4 Å under its outermost atoms, moved by their initial-state shifts to the mean of that element's atoms there.", "binding_energy_eV": {"Si 2p3/2": {"r²SCAN": 104.08, "HSE06": 104.1, "PBEsol": 104.23}}, "electronic_permittivity_in_the_slab's_middle_in_r²SCAN": 13.9, "change_of_the_vacuum_level_from_the_clean_face's_in_r²SCAN_eV": 0.12}, "lines": [{"line": "B 1s", "atom": "B1", "which_is": "B in BCl2, bonded to 2 Cl, and to Si of the surface", "atoms_like_it_with_itself": 1, "bond_lengths_ang": {"Cl": [1.75, 1.76], "surface Si": [2.01]}, "height_over_the_clean_face's_outermost_heavy_atom_ang": 0.8, "doubt": "Its energy was slow to settle, probably as electrons drifted into a level that the hole pulls down. So every functional's value may include some or all of that transfer, and a measured line may be split, or lie higher. ", "binding_energy_eV": {"r²SCAN": 195.73, "HSE06": 195.82, "PBEsol": 195.91}, "shifts": [{"from": "free BCl3's B bonded to 3 Cl", "eV": {"r²SCAN": -4.25, "HSE06": -4.16, "PBEsol": -4.07}, "initial-state_part_in_r²SCAN_eV": -1.31, "final-state_part_in_r²SCAN_eV": -2.94}], "in_r²SCAN": {"bader_charge_without_and_with_the_hole_e": [0.82, -0.19], "species'_gain_of_bader_electrons_with_the_hole": 0.81, "correction_for_the_hole's_images_already_included_eV": 1.89}}, {"line": "Cl 2p3/2", "atom": "Cl2", "which_is": "Cl, bonded to Si of the surface", "atoms_like_it_with_itself": 1, "bond_lengths_ang": {"surface Si": [2.07]}, "height_over_the_clean_face's_outermost_heavy_atom_ang": 2.3, "binding_energy_eV": {"r²SCAN": 204.02, "HSE06": 203.95, "PBEsol": 203.99}, "shifts": [{"from": "free BCl3's Cl bonded to B", "eV": {"r²SCAN": -2.85, "HSE06": -2.94, "PBEsol": -2.88}, "initial-state_part_in_r²SCAN_eV": -0.45, "final-state_part_in_r²SCAN_eV": -2.4}], "in_r²SCAN": {"bader_charge_without_and_with_the_hole_e": [-0.75, -0.03], "species'_gain_of_bader_electrons_with_the_hole": 0.27, "correction_for_the_hole's_images_already_included_eV": 2.15}}, {"line": "Cl 2p3/2", "atom": "Cl3", "which_is": "Cl in BCl2, bonded to B", "atoms_like_it_with_itself": 2, "bond_lengths_ang": {"B": [1.75]}, "height_over_the_clean_face's_outermost_heavy_atom_ang": 1.9, "doubt": "Its energy was slow to settle, probably as electrons drifted into a level that the hole pulls down. So every functional's value may include some or all of that transfer, and a measured line may be split, or lie higher. ", "binding_energy_eV": {"r²SCAN": 204.63, "HSE06": 204.61, "PBEsol": 204.58}, "shifts": [{"from": "free BCl3's Cl bonded to B", "eV": {"r²SCAN": -2.24, "HSE06": -2.28, "PBEsol": -2.28}, "initial-state_part_in_r²SCAN_eV": -0.15, "final-state_part_in_r²SCAN_eV": -2.09}], "in_r²SCAN": {"bader_charge_without_and_with_the_hole_e": [-0.71, -0.01], "species'_gain_of_bader_electrons_with_the_hole": 0.4, "correction_for_the_hole's_images_already_included_eV": 2.13}}, {"line": "Si 2p3/2", "atom": "Si4", "which_is": "surface Si bonded to 3 Si, and to B of the species", "atoms_like_it_with_itself": 1, "bond_lengths_ang": {"Si": [2.38, 2.38, 2.4], "species B": [2.01]}, "height_over_the_clean_face's_outermost_heavy_atom_ang": -1.2, "binding_energy_eV": {"r²SCAN": 103.93, "HSE06": 103.97, "PBEsol": 104.09}, "shifts": [{"from": "the substrate's own line", "eV": {"r²SCAN": -0.15, "HSE06": -0.14, "PBEsol": -0.14}, "initial-state_part_in_r²SCAN_eV": -0.31, "final-state_part_in_r²SCAN_eV": 0.16}], "in_r²SCAN": {"bader_charge_without_and_with_the_hole_e": [0.53, -1.1], "correction_for_the_hole's_images_already_included_eV": 1.84}}, {"line": "Si 2p3/2", "atom": "Si5", "which_is": "surface Si bonded to 3 Si, and to Cl of the species", "atoms_like_it_with_itself": 1, "bond_lengths_ang": {"Si": [2.48, 2.51, 2.51], "species Cl": [2.07]}, "height_over_the_clean_face's_outermost_heavy_atom_ang": 0.3, "binding_energy_eV": {"r²SCAN": 105.28, "HSE06": 105.35, "PBEsol": 105.32}, "shifts": [{"from": "the substrate's own line", "eV": {"r²SCAN": 1.2, "HSE06": 1.24, "PBEsol": 1.09}, "initial-state_part_in_r²SCAN_eV": 1.26, "final-state_part_in_r²SCAN_eV": -0.06}], "in_r²SCAN": {"bader_charge_without_and_with_the_hole_e": [0.78, -0.02], "correction_for_the_hole's_images_already_included_eV": 1.85}}, {"line": "Si 2p3/2", "atom": "Si6", "which_is": "surface Si bonded to 4 Si", "atoms_like_it_with_itself": 2, "bond_lengths_ang": {"Si": [2.32, 2.37, 2.37, 2.4]}, "height_over_the_clean_face's_outermost_heavy_atom_ang": -2.0, "binding_energy_eV": {"r²SCAN": 103.92, "HSE06": 103.95, "PBEsol": 104.09}, "shifts": [{"from": "the substrate's own line", "eV": {"r²SCAN": -0.16, "HSE06": -0.16, "PBEsol": -0.13}, "initial-state_part_in_r²SCAN_eV": -0.2, "final-state_part_in_r²SCAN_eV": 0.04}], "in_r²SCAN": {"bader_charge_without_and_with_the_hole_e": [0.02, -1.46], "range_of_the_like_atoms'_initial-state_shifts_from_this_one_eV": [0.0, 0.1], "correction_for_the_hole's_images_already_included_eV": 1.79}}], "agreement_of_the_functionals": {"shifts_whose_sign_they_agree_on": 6, "shifts_whose_sign_they_disagree_on": 0, "their_mean_span": "0.08 eV, or 5% of the shifts' mean size"}, "clean_face's_top_atoms'_binding_energies_in_r²SCAN_eV": ["Si bonded to 4 Si, 0.0 Å deep: 104.58", "Si bonded to 3 Si, 0.7 Å deep: 103.16", "Si bonded to 4 Si, 1.3 Å deep: 104.15", "Si bonded to 4 Si, 1.8 Å deep: 104.14"], "structure": {"about": "In Å, with z along the outward normal. The atoms with lines are numbered, and the rest of the species and the slab's nearest atoms follow.", "cell_ang": [[13.315, 0.0, 0.0], [-6.657, 11.531, 0.0], [0.0, 0.0, 23.0]], "atoms": ["B1 0.00 0.00 0.00", "Cl2 4.83 0.00 1.55", "Cl3 1.37 -0.06 1.08", "Si4 0.14 0.01 -2.00", "Si5 4.63 0.00 -0.51", "Si6 2.39 0.01 -2.83", "Cl -1.61 0.05 0.71", "Si 2.38 0.01 -5.15", "Si 3.62 -1.81 -1.93", "Si 3.62 1.82 -1.93", "Si -0.90 -2.03 -2.66", "Si -0.90 2.04 -2.66", "Si 6.66 0.01 -1.93", "Si 5.78 -1.95 -2.85", "Si 5.78 1.96 -2.85"]}, "run_times": ["the ground state of a slab in VASP, in PBEsol and then r²SCAN, with its answer to a field (91 atoms): 943 s on 16 vCPUs (Intel Xeon).", "the ground state of a slab in VASP, in PBEsol and then r²SCAN and then HSE06 (91 atoms): 827 s on 16 vCPUs (Intel Xeon).", "a core hole of a slab in VASP, in PBEsol and then r²SCAN, 6 runs (91 atoms): 332 to 432 s each on 16 vCPUs (AMD EPYC, Intel Xeon).", "a core hole of a slab in VASP, in PBEsol and then r²SCAN and then HSE06, 6 runs (91 atoms): 523 to 757 s each on 16 vCPUs (AMD EPYC, Intel Xeon)."]}